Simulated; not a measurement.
{"subject": "A step of wet etching: the Hf–O bond of Hf(OH)₃–OZr(OH)₃, attacked in water by H₃PO₄, with 3 further water molecules", "context": "The cluster is a free molecule that stands for one site of doped or mixed HfO₂, with no lattice to hold it. A metal starts with at most four neighbours here, fewer than it has in many solids, and so may react far more easily than its film. Its levels include its uptake of water, which is taken to be fast, so they aren't like for like with a nonmetal's. It can take up only the case's own few waters, which it shares with any second metal, so it may still have too few. The etchant is met in hot phosphoric acid. Clusters and etchants are crossed systematically, so this needn't be a workable etch, and one step's rate isn't a film's etch rate.", "cluster_smiles": "[OH][Zr]([OH])([OH])[O:2][Hf:1]([OH])([OH])[OH]", "etchant_smiles": "[OH:3]P(O)(O)=O", "numbered_atoms": "1 is the centre, 2 leaves it, and 3 or an atom like it attacks. Protons on N, O, S and halogens are free to move, so the names are of the starting forms.", "total_charge": 0, "method": {"search": "A learned potential (OrbMol-v2), with a correction for the solvent that we fitted to DFT, searched at random for the complexes, intermediates and saddles, with protons passing directly or by way of the other molecules. It kept only paths on which the named etchant breaks the named bond, though a water may bind the centre too, and which leave the cluster's other bonds whole. So an attack by another of the molecules, on another bond or on a capping group may be faster. It also left out structures with a further bridge to a metal, which can be much lower. Most of that search ran on a quicker network that we taught to copy the potential, which then refined the lowest. A second search tried more of the waters on each metal, and other ways of sharing them and their protons, at the minima and saddles of the likelier paths, and a third did so again at those that then seemed to decide the barrier. DFT converged those that seemed clearly lower, and ωB97M-V chose among them. B3LYP-D4 binds each of a metal's ligands about 10 kJ/mol more weakly than ωB97M-V. That, and its liking for H₃O⁺, were then allowed for in choosing those forms, the paths and the side wells. All structures are closed shells, so no path by way of radicals, or of the solid's own electrons and holes, was searched.", "structures_and_vibrations": "B3LYP-D4 in PySCF, in a C-PCM continuum of water with SMD's radii (but at least 2 Å for metals), then converged the lowest candidates, followed each saddle downhill to both its ends by relaxations in short steps, and gave the vibrations, by differences of its forces. Its basis is def2-SVP on H to F, and def2-TZVP on heavier atoms without the main groups' f functions, with diffuse functions on N, chalcogens and halogens. Every structure, vibration and energy here is from DFT or beyond. ", "energies": "Final energies are single points by PySCF, in the def2-TZVPD basis with density fitting, in SMD's continuum of water at 25 °C, with SMD18's radii for Br and I and at least 2 Å for each metal. Elements past Kr have def2's scalar-relativistic core potentials, and there is no other relativity, no spin–orbit coupling and no counterpoise correction. The second continuum is C-PCM, with 1.2 times the van der Waals radii (1.32 Å for H, and at least 2.4 Å for metals) and no surface tensions. The values in a vacuum are on the same structures. There most ions with two or more negative charges don't bind their last electrons, which only the basis holds in. CCSD(T) is a composite estimate of its basis limit in a vacuum, with ωB97M-V's solvation energy added: Hartree–Fock in quadruple zeta, MP2's correlation extrapolated from triple and quadruple zeta (both by PySCF), and Psi4's DLPNO-CCSD(T) less its local MP2 in triple zeta, with its normal cut-offs, but for a tight one on pairs and looser ones on triples. The bases are jun-cc-pV(n+d)Z for H, B to F and Al to Cl, cc-pwCVnZ for the d block, and aug-cc-pwCVnZ less its highest diffuse shell for the heavier p block, with core potentials from Cu on. The d block's outer cores and the heavier p block's d shells are correlated, and other cores are frozen. On 14 small reactions of ours, the local approximation was 0.014 eV (0.6% of their mean size) from canonical CCSD(T) on average, and at most 0.04 eV (3%), and bound every complex a little too weakly.", "charges_and_bond_orders": "Charges, Wiberg's bond orders (both in intrinsic atomic orbitals) and frontier levels are ωB97M-V's in SMD. Atoms are numbered by their lines in that point's own structure, and angles are in degrees.", "free_energies": "A free energy adds to each method's energy the zero-point and thermal terms of a rigid rotor and harmonic oscillator, with Grimme's free-rotor entropy for soft modes, at 1 mol/L. Each state is the lowest arrangement that was found for it, with no symmetry number or entropy of conformers, so values are for one bond. Changes of conformer and of hydrogen bonds, the moves of protons away from an intermediate's centre or within the reactants' and products' complexes, and a metal's uptake of water are all taken to be fast.", "barriers_and_rates": "The barrier is the largest rise in free energy along the path, from the separate reactants, their complex, or any intermediate that is reached before that rise's top. B3LYP-D4, with estimated thermal terms, judges which minima off the path are so reached. But where such a minimum seemed deep enough to raise the barrier, and its way in lay within about 30 kJ/mol of that top, ωB97M-V at 25 °C settles it for all methods. Every method's barrier is along the path that is lowest by ωB97M-V, which needn't be its own lowest. Rates are Eyring's, with no tunnelling or recrossing. The continuum is that of pure water at 25 °C at every temperature, which is a rough stand-in for a hot or concentrated bath, and its own entropy is counted in the energy. Bringing molecules together costs a gas's entropy here, so a barrier from the separate reactants probably grows too fast with temperature, by roughly 15 kJ/mol in 100 K, and these rates give no reliable activation energy."}, "known_errors": "These calculations missed their check against measurements, in every method. On 31 measured rates of molecules in water, ωB97M-V's barriers are 13 kJ/mol (17%) off on average, which is over a hundredfold in rate. It orders 49 of 53 clearly different pairs of molecules' rates rightly, but its differences are about as far off as the measured ones are large. Against 19 etch rates of Si, Ge and their compounds, each taken as one site's barrier, it's 27 kJ/mol (30%) off, and orders only 16 of 21 clear pairs rightly, so it doesn't predict selectivities. Its 22 activation energies are 30 kJ/mol (51%) too low on average. No molecule tested an oxidation, fluoride's attack on Si, or any bond of Si or Ge but Si–O, and nothing tested HfO₂, ZrO₂, a low-k film or any III–V compound but AlN. For metals, ωB97M-V's barriers are 15 kJ/mol (29%) too low on average for eight exchanges on dissolved Al and Ga. Against nine etch rates of metals' oxides they are 44 (54%) too low, and order only 8 of 14 clear pairs rightly. In our own tests, three new searches in place of the one, with an earlier and less thorough way of following them up, moved 102 barriers by 4 kJ/mol (6%) on average, 13 of them by over 10, and by at most 26. Converging and vibrating the structures again in a triple-zeta basis on every atom moved 21 smaller cases' barriers by 1.2 kJ/mol (1.4%) on average, and by at most 4. The forces leave out the grid's response. Adding it, on a finer grid, moved 34 structures' free energies by 0.3 kJ/mol on average (0.4% of a typical barrier), and by at most 3.", "separate_reactants": {"about": "The zero of every level is the cluster alone at 1 mol/L, and the etchant together with its waters at 1 mol/L, each in the continuum. Its metal has taken up no more water there, so the other levels include any that it then binds.", "cluster": {"centre": "Hf6", "centre's_charge": 1.86, "centre's_neighbours": [{"atoms": "Hf6–O5", "group": "O(Zr), which leaves", "length_ang": 1.969, "bond_order": 0.92, "charge": -0.85, "hydrogen_bonds_accepted": 0}, {"atoms": "Hf6–O7", "group": "OH", "length_ang": 2.009, "bond_order": 0.8, "charge": -0.86, "hydrogen_bonds_accepted": 1, "angle_from_the_leaving_atom": 103}, {"atoms": "Hf6–O8", "group": "OH", "length_ang": 1.989, "bond_order": 0.87, "charge": -0.87, "hydrogen_bonds_accepted": 0, "angle_from_the_leaving_atom": 113}, {"atoms": "Hf6–O9", "group": "OH", "length_ang": 1.992, "bond_order": 0.86, "charge": -0.88, "hydrogen_bonds_accepted": 0, "angle_from_the_leaving_atom": 109}], "highest_filled_eV": -10.867, "lowest_empty_eV": 0.49}, "etchant_with_its_waters": {"molecules": "H₃PO₄ + 3 H₂O", "highest_filled_eV": -11.023, "imaginary_modes_counted_as_real_per_cm": ["14i"]}}, "mechanism": "binding first: the metal takes a new group, beside its waters or in place of one, and the bond breaks afterwards", "lowest_path_found": [{"point": "the reactants' complex", "molecules": "HfZrH₁₃O₁₀⁺ + H₂PO₄⁻", "free_energy_at_25_C_kJ_per_mol": {"ωB97M-V": -96.7, "PBE0-D3(BJ)": -81.7, "r²SCAN-D4": -95.9, "LC-ωPBE-D3(BJ)": -97.9, "ωB97M-V in C-PCM": -117.1}, "energy_without_thermal_terms_by_ωB97M-V_kJ_per_mol": -179.9, "centre": "Hf6", "centre's_charge": 1.84, "centre's_neighbours": [{"atoms": "Hf6–O5", "group": "OH(Zr), which leaves", "length_ang": 2.112, "bond_order": 0.55, "charge": -0.81, "hydrogen_bonds_accepted": 0}, {"atoms": "Hf6–O8", "group": "OH", "length_ang": 2.002, "bond_order": 0.81, "charge": -0.83, "hydrogen_bonds_accepted": 1, "angle_from_the_leaving_atom": 95}, {"atoms": "Hf6–O9", "group": "OH", "length_ang": 2.028, "bond_order": 0.75, "charge": -0.84, "hydrogen_bonds_accepted": 1, "angle_from_the_leaving_atom": 86}, {"atoms": "Hf6–O15", "group": "OH", "length_ang": 1.972, "bond_order": 0.95, "charge": -0.82, "hydrogen_bonds_accepted": 0, "angle_from_the_leaving_atom": 158}, {"atoms": "Hf6–O16", "group": "OH₂", "length_ang": 2.226, "bond_order": 0.41, "charge": -0.71, "hydrogen_bonds_accepted": 0, "angle_from_the_leaving_atom": 78}]}, {"point": "saddle 1", "what": "Between the two ends of its descents, Hf6–O13 forms.", "unstable_mode_per_cm": "74i", "that_mode_mostly_changes": ["Hf6–O13"], "free_energy_at_25_C_kJ_per_mol": {"ωB97M-V": -89.8, "PBE0-D3(BJ)": -72.8, "r²SCAN-D4": -88.7, "LC-ωPBE-D3(BJ)": -91.1, "ωB97M-V in C-PCM": -120.7}, "energy_without_thermal_terms_by_ωB97M-V_kJ_per_mol": -172.6, "centre": "Hf6", "centre's_charge": 1.83, "centre's_neighbours": [{"atoms": "Hf6–O5", "group": "OH(Zr), which leaves", "length_ang": 2.126, "bond_order": 0.53, "charge": -0.81, "hydrogen_bonds_accepted": 0}, {"atoms": "Hf6–O7", "group": "OH", "length_ang": 2.038, "bond_order": 0.74, "charge": -0.82, "hydrogen_bonds_accepted": 1, "angle_from_the_leaving_atom": 88}, {"atoms": "Hf6–O8", "group": "OH", "length_ang": 1.987, "bond_order": 0.91, "charge": -0.85, "hydrogen_bonds_accepted": 0, "angle_from_the_leaving_atom": 117}, {"atoms": "Hf6–O9", "group": "OH", "length_ang": 1.995, "bond_order": 0.86, "charge": -0.88, "hydrogen_bonds_accepted": 0, "angle_from_the_leaving_atom": 133}, {"atoms": "Hf6–O13", "group": "O(P)", "length_ang": 3.177, "bond_order": 0.06, "charge": -1.02, "hydrogen_bonds_accepted": 2, "angle_from_the_leaving_atom": 74}, {"atoms": "Hf6–O16", "group": "OH₂", "length_ang": 2.257, "bond_order": 0.36, "charge": -0.73, "hydrogen_bonds_accepted": 0, "angle_from_the_leaving_atom": 79}]}, {"point": "intermediate 1", "what": "an intermediate with the bond whole, and a new group other than water on the metal", "molecules": "HfZrH₁₅PO₁₄", "free_energy_at_25_C_kJ_per_mol": {"ωB97M-V": -149.6, "PBE0-D3(BJ)": -122.5, "r²SCAN-D4": -140.8, "LC-ωPBE-D3(BJ)": -148.6, "ωB97M-V in C-PCM": -184.6}, "energy_without_thermal_terms_by_ωB97M-V_kJ_per_mol": -232.0, "centre": "Hf6", "centre's_charge": 1.76, "centre's_neighbours": [{"atoms": "Hf6–O5", "group": "OH(Zr), which leaves", "length_ang": 2.142, "bond_order": 0.49, "charge": -0.81, "hydrogen_bonds_accepted": 0}, {"atoms": "Hf6–O7", "group": "OH₂", "length_ang": 2.306, "bond_order": 0.33, "charge": -0.72, "hydrogen_bonds_accepted": 0, "angle_from_the_leaving_atom": 77}, {"atoms": "Hf6–O8", "group": "OH", "length_ang": 1.988, "bond_order": 0.91, "charge": -0.83, "hydrogen_bonds_accepted": 0, "angle_from_the_leaving_atom": 157}, {"atoms": "Hf6–O9", "group": "OH₂", "length_ang": 2.236, "bond_order": 0.39, "charge": -0.71, "hydrogen_bonds_accepted": 0, "angle_from_the_leaving_atom": 77}, {"atoms": "Hf6–O14", "group": "O(P)", "length_ang": 2.069, "bond_order": 0.65, "charge": -0.95, "hydrogen_bonds_accepted": 0, "angle_from_the_leaving_atom": 87}, {"atoms": "Hf6–O16", "group": "OH", "length_ang": 2.035, "bond_order": 0.74, "charge": -0.83, "hydrogen_bonds_accepted": 1, "angle_from_the_leaving_atom": 100}]}, {"point": "saddle 2", "what": "Between the two ends of its descents, H23 moves from O12 to O5.", "unstable_mode_per_cm": "719i", "that_mode_mostly_changes": ["O5–H23", "O12–H23"], "free_energy_at_25_C_kJ_per_mol": {"ωB97M-V": -114.2, "PBE0-D3(BJ)": -93.1, "r²SCAN-D4": -115.1, "LC-ωPBE-D3(BJ)": -115.4, "ωB97M-V in C-PCM": -141.7}, "energy_without_thermal_terms_by_ωB97M-V_kJ_per_mol": -192.7, "note": "By ωB97M-V, with the thermal terms, it lies under a neighbouring minimum, and so is no barrier from that side.", "centre": "Hf6", "centre's_charge": 1.75, "centre's_neighbours": [{"atoms": "Hf6–O5", "group": "OH(Zr), which leaves", "length_ang": 2.327, "bond_order": 0.31, "charge": -0.75, "hydrogen_bonds_accepted": 1}, {"atoms": "Hf6–O7", "group": "OH", "length_ang": 1.974, "bond_order": 0.93, "charge": -0.83, "hydrogen_bonds_accepted": 0, "angle_from_the_leaving_atom": 87}, {"atoms": "Hf6–O8", "group": "OH₂", "length_ang": 2.214, "bond_order": 0.41, "charge": -0.72, "hydrogen_bonds_accepted": 0, "angle_from_the_leaving_atom": 80}, {"atoms": "Hf6–O9", "group": "OH", "length_ang": 1.991, "bond_order": 0.9, "charge": -0.84, "hydrogen_bonds_accepted": 0, "angle_from_the_leaving_atom": 175}, {"atoms": "Hf6–O10", "group": "O(P)", "length_ang": 2.078, "bond_order": 0.63, "charge": -0.94, "hydrogen_bonds_accepted": 0, "angle_from_the_leaving_atom": 81}, {"atoms": "Hf6–O16", "group": "OH₂", "length_ang": 2.229, "bond_order": 0.38, "charge": -0.73, "hydrogen_bonds_accepted": 0, "angle_from_the_leaving_atom": 86}], "other_changing_bonds": [{"atoms": "O5–H23", "length_ang": 1.228, "bond_order": 0.39}, {"atoms": "O12–H23", "length_ang": 1.193, "bond_order": 0.43}], "other_imaginary_modes_counted_as_real_per_cm": ["105i"]}, {"point": "intermediate 2", "what": "an intermediate with the bond whole, and a new group other than water on the metal", "molecules": "HfZrH₁₅PO₁₄", "free_energy_at_25_C_kJ_per_mol": {"ωB97M-V": -108.6, "PBE0-D3(BJ)": -89.1, "r²SCAN-D4": -108.4, "LC-ωPBE-D3(BJ)": -110.7, "ωB97M-V in C-PCM": -123.2}, "energy_without_thermal_terms_by_ωB97M-V_kJ_per_mol": -201.6, "centre": "Hf6", "centre's_charge": 1.74, "centre's_neighbours": [{"atoms": "Hf6–O5", "group": "OH₂(Zr), which leaves", "length_ang": 2.408, "bond_order": 0.24, "charge": -0.69, "hydrogen_bonds_accepted": 0}, {"atoms": "Hf6–O7", "group": "OH₂", "length_ang": 2.214, "bond_order": 0.41, "charge": -0.72, "hydrogen_bonds_accepted": 0, "angle_from_the_leaving_atom": 77}, {"atoms": "Hf6–O8", "group": "OH", "length_ang": 1.992, "bond_order": 0.9, "charge": -0.84, "hydrogen_bonds_accepted": 0, "angle_from_the_leaving_atom": 174}, {"atoms": "Hf6–O9", "group": "OH₂", "length_ang": 2.234, "bond_order": 0.37, "charge": -0.72, "hydrogen_bonds_accepted": 0, "angle_from_the_leaving_atom": 85}, {"atoms": "Hf6–O10", "group": "O(P)", "length_ang": 2.047, "bond_order": 0.69, "charge": -0.94, "hydrogen_bonds_accepted": 0, "angle_from_the_leaving_atom": 79}, {"atoms": "Hf6–O16", "group": "OH", "length_ang": 1.958, "bond_order": 0.98, "charge": -0.81, "hydrogen_bonds_accepted": 0, "angle_from_the_leaving_atom": 88}]}, {"point": "saddle 3", "what": "Between the two ends of its descents, Hf6–O5 breaks.", "unstable_mode_per_cm": "164i", "that_mode_mostly_changes": ["O5–Hf6"], "free_energy_at_25_C_kJ_per_mol": {"ωB97M-V": -95.5, "PBE0-D3(BJ)": -73.9, "r²SCAN-D4": -92.7, "LC-ωPBE-D3(BJ)": -94.1, "ωB97M-V in C-PCM": -115.2}, "energy_without_thermal_terms_by_ωB97M-V_kJ_per_mol": -183.3, "centre": "Hf6", "centre's_charge": 1.76, "centre's_neighbours": [{"atoms": "Hf6–O5", "group": "OH₂(Zr), which leaves", "length_ang": 2.741, "bond_order": 0.13, "charge": -0.68, "hydrogen_bonds_accepted": 0}, {"atoms": "Hf6–O7", "group": "OH₂", "length_ang": 2.261, "bond_order": 0.37, "charge": -0.73, "hydrogen_bonds_accepted": 0, "angle_from_the_leaving_atom": 80}, {"atoms": "Hf6–O8", "group": "OH", "length_ang": 1.977, "bond_order": 0.93, "charge": -0.83, "hydrogen_bonds_accepted": 0, "angle_from_the_leaving_atom": 175}, {"atoms": "Hf6–O9", "group": "OH", "length_ang": 2.002, "bond_order": 0.85, "charge": -0.87, "hydrogen_bonds_accepted": 0, "angle_from_the_leaving_atom": 80}, {"atoms": "Hf6–O10", "group": "O(P)", "length_ang": 2.099, "bond_order": 0.6, "charge": -0.97, "hydrogen_bonds_accepted": 0, "angle_from_the_leaving_atom": 75}, {"atoms": "Hf6–O16", "group": "OH", "length_ang": 2.066, "bond_order": 0.67, "charge": -0.84, "hydrogen_bonds_accepted": 1, "angle_from_the_leaving_atom": 79}]}, {"point": "the products' complex", "molecules": "HfH₆PO₈⁻ + ZrH₉O₆⁺", "free_energy_at_25_C_kJ_per_mol": {"ωB97M-V": -125.6, "PBE0-D3(BJ)": -100.4, "r²SCAN-D4": -118.6, "LC-ωPBE-D3(BJ)": -124.4, "ωB97M-V in C-PCM": -162.4}, "energy_without_thermal_terms_by_ωB97M-V_kJ_per_mol": -208.1, "centre": "Hf6", "centre's_charge": 1.74, "centre's_neighbours": [{"atoms": "Hf6–O5", "group": "OH₂(Zr), which leaves", "length_ang": 3.866, "bond_order": 0, "charge": -0.72, "hydrogen_bonds_accepted": 0}, {"atoms": "Hf6–O7", "group": "OH", "length_ang": 2.033, "bond_order": 0.76, "charge": -0.83, "hydrogen_bonds_accepted": 1}, {"atoms": "Hf6–O8", "group": "OH", "length_ang": 1.991, "bond_order": 0.9, "charge": -0.84, "hydrogen_bonds_accepted": 0}, {"atoms": "Hf6–O9", "group": "OH", "length_ang": 2.046, "bond_order": 0.71, "charge": -0.85, "hydrogen_bonds_accepted": 1}, {"atoms": "Hf6–O10", "group": "O(P)", "length_ang": 2.197, "bond_order": 0.47, "charge": -1.0, "hydrogen_bonds_accepted": 0}, {"atoms": "Hf6–O14", "group": "O(P)", "length_ang": 2.241, "bond_order": 0.39, "charge": -0.97, "hydrogen_bonds_accepted": 1}, {"atoms": "Hf6–O16", "group": "OH₂", "length_ang": 2.31, "bond_order": 0.32, "charge": -0.69, "hydrogen_bonds_accepted": 0}]}], "barrier": {"at_25_C_kJ_per_mol": {"ωB97M-V": 59.0, "PBE0-D3(BJ)": 57.3, "r²SCAN-D4": 55.0, "LC-ωPBE-D3(BJ)": 61.0, "ωB97M-V in C-PCM": 75.7}, "range_over_the_methods_kJ_per_mol": 20.7, "that_range_as_percent_of_ωB97M-V's_barrier": 35, "by_ωB97M-V_it_runs": "from intermediate 4, a side well that is reached more easily than that top, to saddle 3", "its_parts_by_ωB97M-V_kJ_per_mol": {"energy_in_a_vacuum": 160.8, "the_continuum": -107.0, "zero_point_energy": 3.2, "thermal_enthalpy": -2.6, "minus_T_times_entropy": 4.6}, "the_same_rise_by_the_structures'_B3LYP-D4_kJ_per_mol": 53.2}, "rates": [{"celsius": 25, "barrier_by_ωB97M-V_kJ_per_mol": 59.0, "log10_of_the_rate_per_second_with_1_mol_per_L_of_etchant": {"ωB97M-V": 2.5, "PBE0-D3(BJ)": 2.7, "r²SCAN-D4": 3.2, "LC-ωPBE-D3(BJ)": 2.1, "ωB97M-V in C-PCM": -0.5}}, {"celsius": 80, "barrier_by_ωB97M-V_kJ_per_mol": 59.6, "log10_of_the_rate_per_second_with_1_mol_per_L_of_etchant": {"ωB97M-V": 4.1, "PBE0-D3(BJ)": 4.3, "r²SCAN-D4": 4.6, "LC-ωPBE-D3(BJ)": 3.8, "ωB97M-V in C-PCM": 1.6}}, {"celsius": 160, "barrier_by_ωB97M-V_kJ_per_mol": 60.6, "log10_of_the_rate_per_second_with_1_mol_per_L_of_etchant": {"ωB97M-V": 5.7, "PBE0-D3(BJ)": 5.9, "r²SCAN-D4": 6.1, "LC-ωPBE-D3(BJ)": 5.4, "ωB97M-V in C-PCM": 3.6}}], "another_path": {"mechanism": "binding first: the metal takes a new group, beside its waters or in place of one, and the bond breaks afterwards", "points": ["the reactants' complex", {"point": "saddle 4", "what": "Between the two ends of its descents, Hf6–O13 forms.", "unstable_mode_per_cm": "45i", "that_mode_mostly_changes": ["Hf6–O13"], "free_energy_at_25_C_kJ_per_mol": {"ωB97M-V": -83.5, "PBE0-D3(BJ)": -69.3, "r²SCAN-D4": -87.3, "LC-ωPBE-D3(BJ)": -84.4, "ωB97M-V in C-PCM": -108.1}, "energy_without_thermal_terms_by_ωB97M-V_kJ_per_mol": -166.8, "centre": "Hf6", "centre's_charge": 1.8, "centre's_neighbours": [{"atoms": "Hf6–O5", "group": "O(Zr), which leaves", "length_ang": 2.0, "bond_order": 0.82, "charge": -0.82, "hydrogen_bonds_accepted": 0}, {"atoms": "Hf6–O7", "group": "OH₂", "length_ang": 2.248, "bond_order": 0.39, "charge": -0.71, "hydrogen_bonds_accepted": 0, "angle_from_the_leaving_atom": 84}, {"atoms": "Hf6–O8", "group": "OH", "length_ang": 1.981, "bond_order": 0.93, "charge": -0.84, "hydrogen_bonds_accepted": 0, "angle_from_the_leaving_atom": 118}, {"atoms": "Hf6–O9", "group": "OH", "length_ang": 2.009, "bond_order": 0.83, "charge": -0.89, "hydrogen_bonds_accepted": 0, "angle_from_the_leaving_atom": 133}, {"atoms": "Hf6–O13", "group": "O(P)", "length_ang": 3.124, "bond_order": 0.07, "charge": -1.04, "hydrogen_bonds_accepted": 1, "angle_from_the_leaving_atom": 73}, {"atoms": "Hf6–O16", "group": "OH₂", "length_ang": 2.185, "bond_order": 0.45, "charge": -0.72, "hydrogen_bonds_accepted": 0, "angle_from_the_leaving_atom": 89}]}, {"point": "intermediate 3", "what": "an intermediate with the bond whole, and a new group other than water on the metal", "molecules": "HfZrH₁₅PO₁₄", "free_energy_at_25_C_kJ_per_mol": {"ωB97M-V": -146.6, "PBE0-D3(BJ)": -120.5, "r²SCAN-D4": -138.7, "LC-ωPBE-D3(BJ)": -144.1, "ωB97M-V in C-PCM": -185.7}, "energy_without_thermal_terms_by_ωB97M-V_kJ_per_mol": -226.4, "centre": "Hf6", "centre's_charge": 1.69, "centre's_neighbours": [{"atoms": "Hf6–O5", "group": "O(Zr), which leaves", "length_ang": 1.993, "bond_order": 0.84, "charge": -0.8, "hydrogen_bonds_accepted": 0}, {"atoms": "Hf6–O7", "group": "OH₂", "length_ang": 2.337, "bond_order": 0.29, "charge": -0.7, "hydrogen_bonds_accepted": 0, "angle_from_the_leaving_atom": 167}, {"atoms": "Hf6–O8", "group": "OH", "length_ang": 2.015, "bond_order": 0.83, "charge": -0.88, "hydrogen_bonds_accepted": 0, "angle_from_the_leaving_atom": 101}, {"atoms": "Hf6–O9", "group": "OH", "length_ang": 2.016, "bond_order": 0.83, "charge": -0.88, "hydrogen_bonds_accepted": 0, "angle_from_the_leaving_atom": 100}, {"atoms": "Hf6–O10", "group": "O(P)", "length_ang": 2.117, "bond_order": 0.54, "charge": -0.98, "hydrogen_bonds_accepted": 0, "angle_from_the_leaving_atom": 94}, {"atoms": "Hf6–O16", "group": "OH₂", "length_ang": 2.328, "bond_order": 0.3, "charge": -0.73, "hydrogen_bonds_accepted": 0, "angle_from_the_leaving_atom": 88}]}, {"point": "saddle 5", "what": "Between the two ends of its descents, H25 moves from O12 to O5.", "unstable_mode_per_cm": "956i", "that_mode_mostly_changes": ["O5–H25", "O12–H25"], "free_energy_at_25_C_kJ_per_mol": {"ωB97M-V": -124.4, "PBE0-D3(BJ)": -99.7, "r²SCAN-D4": -121.5, "LC-ωPBE-D3(BJ)": -125.2, "ωB97M-V in C-PCM": -150.8}, "energy_without_thermal_terms_by_ωB97M-V_kJ_per_mol": -203.4, "centre": "Hf6", "centre's_charge": 1.74, "centre's_neighbours": [{"atoms": "Hf6–O5", "group": "OH(Zr), which leaves", "length_ang": 2.049, "bond_order": 0.7, "charge": -0.83, "hydrogen_bonds_accepted": 0}, {"atoms": "Hf6–O7", "group": "OH₂", "length_ang": 2.28, "bond_order": 0.34, "charge": -0.68, "hydrogen_bonds_accepted": 0, "angle_from_the_leaving_atom": 168}, {"atoms": "Hf6–O8", "group": "OH", "length_ang": 2.001, "bond_order": 0.87, "charge": -0.85, "hydrogen_bonds_accepted": 0, "angle_from_the_leaving_atom": 102}, {"atoms": "Hf6–O9", "group": "OH", "length_ang": 2.055, "bond_order": 0.7, "charge": -0.85, "hydrogen_bonds_accepted": 1, "angle_from_the_leaving_atom": 91}, {"atoms": "Hf6–O14", "group": "O(P)", "length_ang": 2.12, "bond_order": 0.56, "charge": -0.98, "hydrogen_bonds_accepted": 0, "angle_from_the_leaving_atom": 85}, {"atoms": "Hf6–O16", "group": "OH₂", "length_ang": 2.278, "bond_order": 0.34, "charge": -0.73, "hydrogen_bonds_accepted": 0, "angle_from_the_leaving_atom": 94}], "other_changing_bonds": [{"atoms": "O5–H25", "length_ang": 1.204, "bond_order": 0.41}, {"atoms": "O12–H25", "length_ang": 1.227, "bond_order": 0.41}]}, "intermediate 1", "saddle 2", "intermediate 2", "saddle 3", "the products' complex"], "barrier_at_25_C_kJ_per_mol": {"ωB97M-V": 59.0, "PBE0-D3(BJ)": 57.3, "r²SCAN-D4": 55.0, "LC-ωPBE-D3(BJ)": 61.0, "ωB97M-V in C-PCM": 75.7}}, "other_minima": [{"point": "intermediate 4", "what": "an intermediate with the bond whole, and a new group other than water on the metal", "molecules": "HfZrH₁₃PO₁₃ + H₂O", "free_energy_at_25_C_kJ_per_mol": {"ωB97M-V": -154.5, "PBE0-D3(BJ)": -131.2, "r²SCAN-D4": -147.8, "LC-ωPBE-D3(BJ)": -155.1, "ωB97M-V in C-PCM": -190.9}, "energy_without_thermal_terms_by_ωB97M-V_kJ_per_mol": -237.0, "centre": "Hf6", "centre's_charge": 1.75, "centre's_neighbours": [{"atoms": "Hf6–O5", "group": "OH(Zr), which leaves", "length_ang": 2.108, "bond_order": 0.57, "charge": -0.79, "hydrogen_bonds_accepted": 0}, {"atoms": "Hf6–O7", "group": "OH", "length_ang": 1.975, "bond_order": 0.94, "charge": -0.82, "hydrogen_bonds_accepted": 0, "angle_from_the_leaving_atom": 97}, {"atoms": "Hf6–O8", "group": "OH", "length_ang": 2.047, "bond_order": 0.71, "charge": -0.84, "hydrogen_bonds_accepted": 1, "angle_from_the_leaving_atom": 87}, {"atoms": "Hf6–O9", "group": "OH₂", "length_ang": 2.233, "bond_order": 0.4, "charge": -0.7, "hydrogen_bonds_accepted": 0, "angle_from_the_leaving_atom": 174}, {"atoms": "Hf6–O10", "group": "O(P)", "length_ang": 2.183, "bond_order": 0.49, "charge": -1.0, "hydrogen_bonds_accepted": 0, "angle_from_the_leaving_atom": 88}, {"atoms": "Hf6–O14", "group": "O(P)", "length_ang": 2.222, "bond_order": 0.41, "charge": -0.98, "hydrogen_bonds_accepted": 1, "angle_from_the_leaving_atom": 92}], "imaginary_modes_counted_as_real_per_cm": ["62i"]}, {"point": "intermediate 5", "what": "an intermediate with the bond whole, and a new group other than water on the metal", "molecules": "HfZrH₁₃PO₁₃ + H₂O", "free_energy_at_25_C_kJ_per_mol": {"ωB97M-V": -146.8, "PBE0-D3(BJ)": -124.5, "r²SCAN-D4": -143.1, "LC-ωPBE-D3(BJ)": -144.0, "ωB97M-V in C-PCM": -180.8}, "energy_without_thermal_terms_by_ωB97M-V_kJ_per_mol": -240.9, "centre": "Hf6", "centre's_charge": 1.69, "centre's_neighbours": [{"atoms": "Hf6–O5", "group": "O(Zr), which leaves", "length_ang": 2.004, "bond_order": 0.83, "charge": -0.8, "hydrogen_bonds_accepted": 0}, {"atoms": "Hf6–O7", "group": "OH₂", "length_ang": 2.289, "bond_order": 0.33, "charge": -0.72, "hydrogen_bonds_accepted": 0, "angle_from_the_leaving_atom": 174}, {"atoms": "Hf6–O8", "group": "OH", "length_ang": 2.006, "bond_order": 0.86, "charge": -0.86, "hydrogen_bonds_accepted": 0, "angle_from_the_leaving_atom": 99}, {"atoms": "Hf6–O9", "group": "OH", "length_ang": 2.064, "bond_order": 0.68, "charge": -0.85, "hydrogen_bonds_accepted": 1, "angle_from_the_leaving_atom": 89}, {"atoms": "Hf6–O10", "group": "O(P)", "length_ang": 2.195, "bond_order": 0.47, "charge": -1.01, "hydrogen_bonds_accepted": 0, "angle_from_the_leaving_atom": 92}, {"atoms": "Hf6–O14", "group": "O(P)", "length_ang": 2.255, "bond_order": 0.38, "charge": -0.99, "hydrogen_bonds_accepted": 1, "angle_from_the_leaving_atom": 93}]}], "ways_into_side_wells": [{"from": "intermediate 1", "to": "intermediate 4", "point": "saddle 6", "what": "Between the two ends of its descents, Hf6–O14 forms.", "unstable_mode_per_cm": "85i", "that_mode_mostly_changes": ["Hf6–O14"], "free_energy_at_25_C_kJ_per_mol": {"ωB97M-V": -117.9, "PBE0-D3(BJ)": -96.5, "r²SCAN-D4": -113.8, "LC-ωPBE-D3(BJ)": -119.9, "ωB97M-V in C-PCM": -150.6}, "energy_without_thermal_terms_by_ωB97M-V_kJ_per_mol": -197.2, "centre": "Hf6", "centre's_charge": 1.76, "centre's_neighbours": [{"atoms": "Hf6–O5", "group": "OH(Zr), which leaves", "length_ang": 2.151, "bond_order": 0.5, "charge": -0.82, "hydrogen_bonds_accepted": 0}, {"atoms": "Hf6–O7", "group": "OH", "length_ang": 1.979, "bond_order": 0.92, "charge": -0.84, "hydrogen_bonds_accepted": 0, "angle_from_the_leaving_atom": 101}, {"atoms": "Hf6–O8", "group": "OH", "length_ang": 2.084, "bond_order": 0.63, "charge": -0.83, "hydrogen_bonds_accepted": 1, "angle_from_the_leaving_atom": 83}, {"atoms": "Hf6–O9", "group": "OH", "length_ang": 1.999, "bond_order": 0.87, "charge": -0.86, "hydrogen_bonds_accepted": 0, "angle_from_the_leaving_atom": 155}, {"atoms": "Hf6–O10", "group": "O(P)", "length_ang": 2.138, "bond_order": 0.53, "charge": -0.99, "hydrogen_bonds_accepted": 0, "angle_from_the_leaving_atom": 83}, {"atoms": "Hf6–O14", "group": "O(P)", "length_ang": 2.96, "bond_order": 0.09, "charge": -1.05, "hydrogen_bonds_accepted": 1, "angle_from_the_leaving_atom": 76}]}, {"from": "intermediate 3", "to": "intermediate 5", "point": "saddle 7", "what": "Between the two ends of its descents, Hf6–O14 forms.", "unstable_mode_per_cm": "64i", "that_mode_mostly_changes": ["Hf6–O14"], "free_energy_at_25_C_kJ_per_mol": {"ωB97M-V": -119.4, "PBE0-D3(BJ)": -103.2, "r²SCAN-D4": -118.9, "LC-ωPBE-D3(BJ)": -118.6, "ωB97M-V in C-PCM": -145.8}, "energy_without_thermal_terms_by_ωB97M-V_kJ_per_mol": -208.2, "centre": "Hf6", "centre's_charge": 1.77, "centre's_neighbours": [{"atoms": "Hf6–O5", "group": "O(Zr), which leaves", "length_ang": 1.994, "bond_order": 0.84, "charge": -0.8, "hydrogen_bonds_accepted": 0}, {"atoms": "Hf6–O7", "group": "OH₂", "length_ang": 2.248, "bond_order": 0.37, "charge": -0.71, "hydrogen_bonds_accepted": 0, "angle_from_the_leaving_atom": 161}, {"atoms": "Hf6–O8", "group": "OH", "length_ang": 1.983, "bond_order": 0.91, "charge": -0.85, "hydrogen_bonds_accepted": 0, "angle_from_the_leaving_atom": 103}, {"atoms": "Hf6–O9", "group": "OH", "length_ang": 2.052, "bond_order": 0.7, "charge": -0.85, "hydrogen_bonds_accepted": 1, "angle_from_the_leaving_atom": 89}, {"atoms": "Hf6–O10", "group": "O(P)", "length_ang": 2.071, "bond_order": 0.62, "charge": -0.97, "hydrogen_bonds_accepted": 0, "angle_from_the_leaving_atom": 91}, {"atoms": "Hf6–O14", "group": "O(P)", "length_ang": 3.181, "bond_order": 0.06, "charge": -1.06, "hydrogen_bonds_accepted": 1, "angle_from_the_leaving_atom": 85}]}], "net_reaction": {"about": "That bond's reaction with the neutral reagent, between separate molecules in the continuum with no explicit water, each at 1 mol/L but for water, which is pure. Against eight measured equilibria, ωB97M-V's net reactions are 28 kJ/mol (109%) too favourable for the four in which HF replaces a borate's OH, and 6 (47%) off on average for the rest.", "smiles": "O=P(O)(O)O + [OH][Zr]([OH])([OH])[O][Hf]([OH])([OH])[OH] >> O=P(O)(O)[O][Hf]([OH])([OH])[OH] + [OH][Zr]([OH])([OH])[OH]", "free_energy_at_25_C_kJ_per_mol": {"ωB97M-V": -22.1, "PBE0-D3(BJ)": -21.6, "r²SCAN-D4": -18.8, "LC-ωPBE-D3(BJ)": -25.5, "CCSD(T)": -15.0, "ωB97M-V in C-PCM": -11.9}, "energy_without_thermal_terms_by_ωB97M-V_kJ_per_mol": -14.5}, "other_saddles_or_held_points": {"about": "These are the structures' own B3LYP-D4 energies, with no thermal terms, above the reactants' complex. None is on the paths above.", "list": [{"between": ["intermediate 3", "an intermediate with the bond whole, and a new group other than water on the metal"], "is_a_saddle": true, "energy_kJ_per_mol": 20.8, "changing_bonds_ang": ["O–H 1.16", "O–H 1.27", "O–H 1.03", "O–H 1.55"]}, {"between": ["the reactants' complex", "an intermediate with the bond whole, and a new group other than water on the metal"], "is_a_saddle": true, "energy_kJ_per_mol": 24.5, "changing_bonds_ang": ["Hf–O 3.31"]}, {"between": ["the products' complex", "intermediate 1"], "is_a_saddle": true, "energy_kJ_per_mol": 26.6, "changing_bonds_ang": ["O–Hf 3.25"]}, {"between": ["intermediate 4", "an intermediate with the bond whole, and a new group other than water on the metal"], "is_a_saddle": true, "energy_kJ_per_mol": 27.4, "changing_bonds_ang": ["O–H 1.23", "O–H 1.67", "O–H 1.21"]}, {"between": ["intermediate 1", "an intermediate with the bond whole, and a new group other than water on the metal"], "is_a_saddle": true, "energy_kJ_per_mol": 31.2, "changing_bonds_ang": ["O–H 1.57", "O–H 1.23", "O–H 1.19", "O–H 1.02"]}, {"between": ["the products' complex", "an intermediate with the bond whole, and a new group other than water on the metal"], "is_a_saddle": true, "energy_kJ_per_mol": 34.8, "changing_bonds_ang": ["O–Hf 3.02"]}, {"between": ["the products' complex", "intermediate 4"], "is_a_saddle": true, "energy_kJ_per_mol": 44.4, "changing_bonds_ang": ["O–Hf 3.45"]}, {"between": ["the reactants' complex", "an intermediate with the bond whole, and a new group other than water on the metal"], "is_a_saddle": true, "energy_kJ_per_mol": 51.5, "changing_bonds_ang": ["Hf–O 3.18"]}]}, "starts_in_the_search": 9694, "doubts": ["Some of these results are doubtful; see the notes after them."], "series": ["Hf(OH)₃ bound to a metal through O, in which what changes is the group that leaves", "Hf(OH)₃–OZr(OH)₃ with each etchant"], "structures_ang": {"the separate cluster": ["O -1.975 -2.887 -0.229", "Zr -0.403 -1.790 -0.796", "O 0.072 -2.306 -2.667", "O 1.134 -1.965 0.451", "O -0.784 0.139 -0.648", "Hf 0.028 1.601 0.391", "O 1.458 0.674 1.455", "O -1.254 2.484 1.630", "O 0.825 2.914 -0.877", "H -2.356 -2.928 0.660", "H 0.867 -2.047 -3.155", "H 2.236 1.093 1.850", "H 1.419 -1.141 0.905", "H -2.195 2.296 1.750", "H 0.927 3.863 -0.720"], "the reactants' complex": ["O 1.018 1.026 2.186", "Zr 1.337 1.239 0.181", "O 3.096 2.141 0.085", "O 0.098 2.840 0.006", "O -0.301 -0.079 -0.318", "Hf -0.506 -2.020 -1.123", "O 2.551 -0.720 0.392", "O 0.988 -2.810 -0.050", "O 0.326 -1.251 -2.805", "O -2.611 0.666 0.714", "P -2.558 1.499 1.991", "O -1.474 0.868 2.980", "O -1.992 2.941 1.601", "O -3.836 1.666 2.742", "O -1.414 -3.574 -1.930", "O -2.374 -1.805 0.069", "O 1.661 0.869 -2.046", "H 1.575 0.463 2.743", "H 3.896 2.209 -0.452", "H 0.393 3.727 -0.246", "H 3.357 -0.782 -0.145", "H 1.337 -3.707 -0.154", "H 0.500 -1.767 -3.605", "H 2.559 0.920 -2.409", "H -0.514 0.910 2.660", "H -1.198 2.919 0.976", "H -2.238 -4.021 -2.153", "H -1.140 0.314 0.059", "H -3.182 -2.277 -0.181", "H -2.619 -0.886 0.421", "H 1.213 0.062 -2.450", "H 2.054 -1.579 0.258"], "saddle 1": ["O -2.983 1.599 -1.578", "Zr -1.838 -0.006 -1.345", "O -0.318 -1.639 -0.888", "O -2.680 -0.602 0.446", "O -0.258 1.159 -0.338", "Hf 1.862 1.201 -0.173", "O 1.959 0.582 -2.112", "O 2.738 2.972 -0.380", "O 3.199 -0.064 0.596", "O -1.430 -1.740 2.344", "P 0.041 -1.227 2.614", "O 0.548 -2.220 3.770", "O 0.891 -1.399 1.373", "O 0.049 0.147 3.230", "O -2.704 -1.257 -2.623", "O 1.270 1.939 1.876", "O -0.430 0.470 -3.071", "H -0.689 1.758 0.292", "H -0.602 -2.557 -1.009", "H -3.423 -0.098 0.808", "H -1.931 -1.273 1.569", "H 3.245 3.224 -1.165", "H 0.641 -3.146 3.487", "H 0.548 0.499 -2.800", "H 2.747 -0.799 1.055", "H 0.172 -1.589 -0.002", "H -2.444 -1.795 -3.382", "H -3.034 2.473 -1.170", "H 0.787 1.250 2.458", "H 1.983 2.317 2.415", "H -0.495 -0.097 -3.855", "H 2.583 -0.081 -2.440"], "intermediate 1": ["O 2.304 3.422 0.546", "Zr 0.924 2.164 -0.179", "O 0.019 1.982 1.891", "O 2.319 0.556 0.704", "O -0.465 0.502 -0.475", "Hf -0.182 -1.580 -0.889", "O -2.432 -1.284 -1.301", "O -0.426 -3.297 -1.860", "O 0.540 -0.592 -2.761", "O -2.408 -2.342 2.992", "P -1.874 -1.206 1.970", "O -3.092 -0.787 1.175", "O -1.180 -0.132 2.776", "O -0.862 -1.943 1.031", "O -0.425 3.522 -0.720", "O 1.740 -1.800 -0.257", "O 1.671 1.626 -2.013", "H 3.108 3.265 1.059", "H 0.480 2.369 2.650", "H 2.169 -0.388 0.381", "H -2.854 -1.083 -0.402", "H -1.083 -3.660 -2.468", "H 1.071 -1.110 -3.385", "H 2.596 1.755 -2.267", "H -1.380 0.815 -0.421", "H -0.449 1.139 2.213", "H -1.750 -2.605 3.657", "H -1.049 4.091 -0.252", "H 2.379 0.515 1.670", "H 2.442 -2.125 -0.840", "H 1.034 0.279 -2.574", "H -2.887 -2.066 -1.652"], "saddle 2": ["O 0.447 0.486 1.961", "Zr -0.640 1.858 0.846", "O 1.594 2.552 0.486", "O -0.955 3.120 -0.697", "O -0.151 0.301 -0.868", "Hf -0.515 -1.996 -0.817", "O -0.735 -1.891 -2.776", "O -2.580 -1.288 -0.451", "O -0.861 -3.945 -0.603", "O 1.553 -1.985 -0.619", "P 2.753 -1.006 -0.525", "O 2.257 0.373 -1.038", "O 3.997 -1.515 -1.156", "O 2.975 -0.709 1.049", "O -2.451 0.878 0.861", "O -0.521 -1.778 1.402", "O -0.978 3.141 2.344", "H 3.351 -1.453 1.549", "H 1.681 3.353 -0.055", "H -0.363 3.412 -1.403", "H -0.549 0.648 -1.683", "H -2.618 -0.404 0.086", "H 1.064 0.393 -1.018", "H 2.086 1.849 0.000", "H -0.881 -1.270 -3.498", "H 1.386 0.275 1.819", "H -0.147 -0.864 1.718", "H -3.149 -1.182 -1.230", "H -1.353 -1.929 1.877", "H -1.161 -4.586 -1.261", "H -1.346 4.033 2.273", "H -3.193 1.131 1.428"], "intermediate 2": ["O -1.550 2.018 -3.018", "Zr -0.445 1.469 -1.474", "O 1.315 0.485 -2.652", "O 0.827 3.020 -1.407", "O 0.825 0.580 0.385", "Hf -0.005 -0.804 2.172", "O -1.212 1.040 2.378", "O -0.865 -1.938 3.566", "O -1.719 -1.218 0.800", "O 1.003 -2.181 1.040", "P 1.717 -2.407 -0.341", "O 0.542 -2.702 -1.387", "O 2.352 -1.061 -0.737", "O 2.629 -3.588 -0.318", "O -1.029 -0.582 -1.567", "O 1.424 -0.081 3.297", "O -1.666 2.040 0.078", "H -2.285 1.572 -3.462", "H -2.586 -0.847 1.028", "H 1.778 3.107 -1.551", "H -0.862 1.724 2.971", "H -1.583 -2.562 3.390", "H 1.279 1.338 0.792", "H -2.583 2.309 -0.079", "H -0.063 -1.905 -1.509", "H 1.567 -0.014 -0.050", "H -1.536 -0.980 -0.180", "H -1.688 -0.782 -2.249", "H 2.079 0.540 3.630", "H 1.784 -0.191 -2.084", "H 2.001 1.105 -2.945", "H -1.442 1.496 1.481"], "saddle 3": ["O -0.007 2.060 -1.528", "Zr -0.806 0.269 -2.073", "O 1.361 -0.290 -2.358", "O -1.345 0.682 -3.920", "O -0.254 -0.932 -0.158", "Hf 1.634 0.003 1.596", "O 0.614 1.937 1.020", "O 2.882 0.817 2.895", "O 2.013 -1.959 1.712", "O -0.129 -0.149 2.725", "P -1.637 0.231 2.548", "O -2.376 -0.212 3.911", "O -1.760 1.721 2.341", "O -2.251 -0.650 1.471", "O -1.117 -1.918 -2.800", "O 2.614 0.271 -0.203", "O -2.557 0.386 -1.142", "H -0.474 2.891 -1.702", "H 2.597 -2.491 1.156", "H -1.757 0.249 -4.679", "H 0.414 2.046 0.039", "H 3.508 0.381 3.489", "H 0.086 -1.834 -0.276", "H -2.670 0.133 -0.201", "H -2.136 0.333 4.679", "H -1.053 -0.987 0.470", "H -0.797 -2.679 -2.289", "H -0.962 -2.130 -3.735", "H 3.150 1.064 -0.352", "H 1.922 -0.087 -1.519", "H 1.549 -1.209 -2.607", "H -0.258 2.055 1.488"], "the products' complex": ["O 0.196 0.689 1.928", "Zr 2.356 1.074 1.419", "O 1.425 1.484 -0.605", "O 4.059 1.545 0.478", "O 2.203 -1.031 0.544", "Hf -1.439 -1.531 -0.650", "O -0.848 -1.672 1.290", "O -2.478 -3.226 -0.761", "O 0.481 -1.891 -1.260", "O -3.002 -0.092 -0.087", "P -2.222 1.216 -0.380", "O -1.897 2.089 0.788", "O -3.058 2.111 -1.408", "O -0.973 0.616 -1.095", "O 3.105 0.120 3.007", "O -2.122 -1.345 -2.849", "O 1.984 2.878 2.217", "H -0.512 1.304 1.608", "H 1.968 1.357 -1.398", "H 4.211 1.987 -0.368", "H 1.547 -1.334 -0.161", "H -3.083 -3.597 -1.414", "H 2.299 -1.770 1.164", "H 0.498 1.156 -0.820", "H -1.463 -1.949 1.984", "H -0.160 -0.231 1.748", "H -2.136 -0.474 -3.277", "H 3.366 -0.804 3.126", "H -2.914 -1.818 -3.151", "H 0.789 -1.622 -2.137", "H 1.193 3.132 2.713", "H -3.374 1.630 -2.193"], "saddle 4": ["O -2.819 1.673 -1.586", "Zr -1.380 0.327 -1.301", "O -0.289 -1.561 -0.736", "O -2.607 -0.449 0.413", "O -0.014 1.302 -0.285", "Hf 1.956 1.427 0.037", "O 2.104 0.775 -2.109", "O 2.862 3.149 -0.336", "O 3.368 0.070 0.485", "O -1.378 -1.441 2.397", "P 0.074 -1.068 2.674", "O 0.637 -2.129 3.778", "O 0.956 -1.185 1.428", "O 0.243 0.275 3.381", "O -2.638 -1.270 -2.479", "O 1.549 1.963 2.116", "O -0.294 0.416 -3.040", "H -3.784 1.687 -1.536", "H -0.786 -2.391 -0.688", "H -2.111 -0.851 1.227", "H -3.304 0.132 0.752", "H 2.465 3.985 -0.624", "H 0.545 -3.053 3.493", "H 1.226 0.585 -2.585", "H 3.053 -0.759 0.883", "H 0.230 -1.460 0.154", "H -2.167 -1.884 -3.064", "H -3.265 -1.812 -1.972", "H 0.999 1.255 2.686", "H 2.294 2.265 2.660", "H -0.461 -0.058 -3.867", "H 2.736 0.083 -2.357"], "intermediate 3": ["O 2.391 0.655 -0.823", "Zr 0.872 -0.576 -1.986", "O 2.374 -1.910 -2.131", "O -0.242 -1.213 -3.524", "O -0.150 -1.260 -0.477", "Hf -0.958 -1.453 1.334", "O -2.049 -1.193 3.384", "O -2.409 -2.801 0.964", "O 0.362 -2.736 2.158", "O -0.066 0.308 2.101", "P 0.170 1.774 1.666", "O -0.138 2.690 2.960", "O -0.887 2.196 0.651", "O 1.600 2.000 1.231", "O 1.874 0.754 -3.674", "O -2.535 0.141 0.709", "O -0.253 1.397 -1.759", "H 3.215 0.205 -0.579", "H 0.508 2.582 3.677", "H -0.127 -1.098 -4.477", "H -2.000 -0.315 3.796", "H -3.369 -2.748 1.049", "H -2.060 1.019 0.618", "H 3.107 -2.031 -1.512", "H -2.976 -1.474 3.453", "H 2.092 1.191 -0.011", "H 2.423 1.505 -3.394", "H 1.322 1.083 -4.402", "H -2.972 -0.029 -0.140", "H 1.308 -2.559 2.247", "H 0.073 2.156 -2.266", "H -0.501 1.741 -0.844"], "saddle 5": ["O 2.012 3.401 0.438", "Zr 0.981 1.698 0.365", "O 0.600 1.266 2.319", "O 2.516 0.331 0.292", "O -0.641 0.521 -0.249", "Hf -0.622 -1.363 -1.053", "O -0.383 -3.576 -1.549", "O -2.331 -1.401 -2.092", "O 0.605 -0.724 -2.573", "O -3.147 -1.770 2.717", "P -2.041 -1.092 1.978", "O -2.399 0.306 1.396", "O -0.819 -0.857 2.988", "O -1.487 -1.941 0.794", "O -0.770 3.238 0.183", "O 1.317 -1.945 -0.007", "O 1.200 1.761 -1.937", "H 1.902 4.319 0.159", "H 1.035 1.687 3.074", "H 3.227 0.419 -0.360", "H 0.233 -4.149 -1.064", "H -3.189 -1.713 -1.774", "H 1.358 -1.216 -2.929", "H 2.049 2.058 -2.298", "H -1.545 0.534 0.546", "H -0.246 -0.062 2.745", "H -0.699 4.103 0.619", "H -1.676 2.925 0.337", "H 1.876 -1.108 0.143", "H 1.217 -2.372 0.858", "H 1.030 0.835 -2.301", "H -1.164 -4.113 -1.760"], "intermediate 4": ["O 0.061 0.567 2.184", "Zr 0.378 -1.731 2.101", "O -1.883 -1.594 1.934", "O 0.182 -1.653 4.075", "O -0.032 -1.660 -0.071", "Hf -0.789 -0.188 -1.377", "O -1.284 -1.414 -2.844", "O -2.415 -0.085 -0.138", "O -1.534 1.520 -2.608", "O 1.266 0.196 -2.004", "P 1.616 1.332 -0.996", "O 2.709 0.846 0.032", "O 2.097 2.606 -1.618", "O 0.231 1.444 -0.266", "O 2.297 -1.089 1.699", "O -0.035 3.632 -2.943", "O 0.695 -3.688 1.980", "H 0.135 1.007 1.288", "H -2.192 -1.004 1.170", "H -0.290 -1.148 4.749", "H 0.574 -2.273 -0.518", "H -2.819 0.754 0.125", "H -0.365 4.406 -2.460", "H -2.357 -1.303 2.728", "H -1.168 -1.579 -3.788", "H 0.681 1.031 2.768", "H 0.793 3.356 -2.466", "H 2.497 0.059 0.655", "H 2.982 -1.761 1.567", "H -0.990 2.366 -2.741", "H 0.921 -4.266 1.238", "H -1.961 1.313 -3.454"], "intermediate 5": ["O 1.923 0.689 -0.722", "Zr 0.457 0.014 -2.382", "O 1.444 -1.953 -1.735", "O -0.201 -0.425 -4.196", "O -0.971 -0.670 -1.239", "Hf -1.176 -1.012 0.725", "O -1.173 -1.353 2.988", "O -2.872 -2.083 0.685", "O 0.380 -2.363 0.611", "O -2.082 0.959 1.061", "P -0.793 1.774 1.366", "O -0.811 2.537 2.656", "O -0.511 2.812 0.205", "O 0.266 0.622 1.300", "O 2.520 0.256 -3.462", "O -0.813 0.687 4.631", "O -0.033 2.009 -2.233", "H 1.395 0.704 0.134", "H 1.134 -2.201 -0.799", "H 0.145 -0.316 -5.093", "H -1.049 -0.600 3.645", "H -3.527 -2.235 1.379", "H -0.831 1.442 3.984", "H 2.412 -2.011 -1.742", "H -1.869 -1.927 3.345", "H 2.287 1.582 -0.829", "H 3.353 0.202 -2.966", "H 2.673 -0.202 -4.304", "H -1.578 0.826 5.210", "H 0.920 -2.628 1.369", "H -0.663 2.407 -2.854", "H -0.357 2.457 -0.738"], "saddle 6": ["O 2.053 0.878 0.157", "Zr 1.557 -0.748 -1.371", "O 1.347 1.056 -2.601", "O 0.921 -2.048 -2.727", "O -0.478 -0.362 -0.737", "Hf -1.657 1.323 -0.107", "O -3.349 0.980 -1.073", "O -0.465 2.338 -1.483", "O -2.004 3.001 0.922", "O -1.947 0.117 1.633", "P -0.649 -0.109 2.449", "O -0.112 -1.524 2.314", "O -1.145 0.105 3.967", "O 0.331 0.987 2.060", "O 1.593 -1.989 0.450", "O -1.514 -2.748 0.219", "O 3.486 -1.040 -1.634", "H 1.392 0.936 0.926", "H 1.182 0.942 -3.550", "H 0.019 -2.244 -3.015", "H -0.931 -1.211 -0.506", "H -0.327 3.291 -1.389", "H -2.474 -2.734 0.349", "H 0.588 1.674 -2.203", "H -4.107 1.580 -1.102", "H 2.196 1.783 -0.160", "H 0.948 -1.798 1.221", "H 2.453 -2.226 0.830", "H -1.138 -2.454 1.079", "H -1.672 3.341 1.762", "H 4.392 -0.944 -1.314", "H -0.488 -0.154 4.634"], "saddle 7": ["O 1.899 0.541 -0.614", "Zr 0.444 -0.003 -2.270", "O 1.293 -2.063 -1.692", "O -0.104 -0.530 -4.113", "O -1.068 -0.611 -1.202", "Hf -1.452 -1.103 0.692", "O -1.256 -1.258 2.926", "O -3.157 -2.107 0.564", "O 0.151 -2.384 0.652", "O -1.873 0.867 1.173", "P -0.763 1.953 1.415", "O -1.082 2.763 2.645", "O -0.822 2.946 0.164", "O 0.579 1.230 1.435", "O 2.533 0.204 -3.305", "O -1.545 0.833 4.500", "O -0.022 1.986 -2.171", "H 2.519 -0.148 -0.333", "H 0.962 -2.292 -0.765", "H 0.370 -0.526 -4.956", "H -0.720 -1.939 3.360", "H -3.453 -2.631 -0.194", "H -0.864 0.883 5.188", "H 2.253 -2.203 -1.698", "H -1.344 -0.475 3.559", "H 1.385 0.838 0.227", "H 3.257 0.717 -2.912", "H 2.615 0.292 -4.268", "H -1.371 1.610 3.901", "H 0.664 -2.624 1.435", "H 0.487 2.671 -2.630", "H -0.513 2.558 -0.716"]}, "notes_on_the_results": {"doubts": ["For saddle 2: a further imaginary mode of 105i cm⁻¹ remained, though it was pushed along that mode and relaxed again."]}, "run_times": ["search by a learned potential (OrbMol-v2) plus a model of solvation (32 atoms): 1,018 s on 32 vCPUs (AMD EPYC).", "convergence of saddles, with the descents to their ends, by B3LYP-D4 in C-PCM water, in PySCF, 21 runs (32 atoms): 662 to 2,462 s each on 16 vCPUs (AMD EPYC, Intel Xeon).", "relaxation of the lowest candidates by B3LYP-D4 in C-PCM water, in PySCF, 14 runs (32 atoms): 209 to 1,591 s each on 16 vCPUs (AMD EPYC, Intel Xeon).", "search by a learned potential (OrbMol-v2) plus a model of solvation, 6 runs (14 to 32 atoms): 138 to 2,808 s each on 16 vCPUs (AMD EPYC, Intel Xeon).", "vibrations by B3LYP-D4 in C-PCM water, in PySCF, 14 runs (32 atoms): 1,250 to 3,701 s each on 32 vCPUs (AMD EPYC, Intel Xeon).", "def2-TZVPD single points in PySCF, in four functionals in SMD water, and in ωB97M-V also in C-PCM and a vacuum, 25 runs (32 atoms): 1,322 to 3,254 s each on 8 vCPUs (AMD EPYC, Intel Xeon).", "relaxation of the lowest candidates by B3LYP-D4 in C-PCM water, in PySCF, 2 runs (14 to 15 atoms): 258 to 397 s each on 8 vCPUs (AMD EPYC, Intel Xeon).", "vibrations by B3LYP-D4 in C-PCM water, in PySCF, 4 runs (14 to 17 atoms): 200 to 376 s each on 16 vCPUs (AMD EPYC, Intel Xeon).", "relaxation of the lowest candidates by B3LYP-D4 in C-PCM water, in PySCF, 4 runs (8 to 17 atoms): 66 to 276 s each on 4 vCPUs (AMD EPYC, Intel Xeon).", "def2-TZVPD single points in PySCF, in four functionals in SMD water, and in ωB97M-V also in C-PCM and a vacuum, 6 runs (8 to 17 atoms): 120 to 640 s each on 4 vCPUs (AMD EPYC, Intel Xeon).", "search by a learned potential (OrbMol-v2) plus a model of solvation, 2 runs (8 to 9 atoms): 161 to 228 s each on 4 vCPUs (AMD EPYC).", "vibrations by B3LYP-D4 in C-PCM water, in PySCF, 2 runs (8 to 9 atoms): 79 to 128 s each on 4 vCPUs (AMD EPYC)."]}